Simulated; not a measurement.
{"formula": "BiRuSe", "space_group": "P2_1/c", "property": "orbital make-up of the electronic states", "method": {"name": "r²SCAN, with Löwdin's projections of the states", "program": "our DFT code", "known_error": "In our tests on 61 crystals, our DFT code and VASP agreed within 0.05 eV on a centre and 1 point on a share nine times in ten, but another choice of orbitals often changes a share by 10 to 60% of itself, and typically moves a centre by 0.1 eV, or by 0.3 for an early metal's d and 0.7 for a metal's p."}, "notes": ["Our DFT code projects the states on free atoms' orbitals, made orthogonal by Löwdin's method, and our own script averages over energy, so counts and shares are approximate.", "A shell's centre is the mean energy of the middle 80% of its filled states, over all its element's atoms, and its marks are the means around their 10% and 90% points. Its count includes its share of the bonds, so a formally empty shell has one too.", "Energies are from the valence-band top, and states are counted down to −12 eV, or −17 for Bi 6s, Bi 6p and Se 4p. A shell may have gaps between its marks, so its centre is a mean and needn't be a level. Weight in a distant band can pull a mark far out, and the centre too.", "The shares of the highest filled and the lowest empty state are means over any states that are degenerate with them. Those within 0.3 eV can differ, since a flatter band nearby can outweigh that state.", "The rest of the states lies in shells that aren't named, such as most elements' outer s, or in no orbital, as between the atoms. Most metals' empty p shells aren't projected on, so their neighbours' counts and shares take in part of that weight.", "These states are calculated without spin–orbit coupling, which would split Bi 6p and Se 4p.", "The remaining notes are on the crystal's structure and ground state.", "Without spin–orbit coupling, the gap in r²SCAN of a compound of Pb, Bi or Po can be far wider than the real one, as it is in PbTe and Bi₂Te₃."], "structure": {"cell": {"a": 6.55, "b": 6.444, "c": 6.568, "beta": 113.34}, "sites": [["Bi", "4e", 0.145, 0.1375, 0.3749], ["Ru", "4e", 0.2966, 0.5123, 0.3024], ["Se", "4e", 0.3524, 0.6356, 0.6761]], "relaxed_in": "r²SCAN", "starting_structure": "a calculated one, made by putting other elements into a structure from the Materials Project or the Crystallography Open Database and relaxing it with the learned potential PET-OMat"}, "values": {"filled_shells": {"Bi 6s": {"electrons_per_atom": 1.8, "centre_eV": -10.86, "lower_mark_eV": -12.1, "upper_mark_eV": -7.3}, "Bi 6p": {"electrons_per_atom": 3.0, "centre_eV": -2.85, "lower_mark_eV": -6.8, "upper_mark_eV": -0.7}, "Ru 4d": {"electrons_per_atom": 7.4, "centre_eV": -2.12, "lower_mark_eV": -4.9, "upper_mark_eV": -0.6}, "Se 4p": {"electrons_per_atom": 4.2, "centre_eV": -4.19, "lower_mark_eV": -5.8, "upper_mark_eV": -1.3}}, "shares_within_0.3_eV_of_the_valence_band_top_percent": {"Ru 4d": 60, "Bi 6p": 20, "Se 4p": 15, "Bi 6s": 1, "the rest": 4}, "shares_within_0.3_eV_of_the_conduction_band_bottom_percent": {"Ru 4d": 60, "Bi 6p": 13, "Se 4p": 10, "Bi 6s": 7, "the rest": 10}, "shares_of_the_highest_filled_state_percent": {"Ru 4d": 50, "Bi 6p": 24, "Se 4p": 21, "Bi 6s": 1, "the rest": 4}, "shares_of_the_lowest_empty_state_percent": {"Ru 4d": 67, "Se 4p": 8, "Bi 6p": 8, "Bi 6s": 7, "the rest": 10}}, "ground_state": {"method": "r²SCAN", "program": "our DFT code", "energy_above_hull_meV_per_atom": 0, "magnetic_order": "none"}, "run_times": {"this_property": ["Our DFT code, r²SCAN single point with density of states (12 atoms, 5×5×5 k-mesh, 9×9×9 k-mesh for the density of states): 40 s on 16 vCPUs (AMD EPYC)."]}}